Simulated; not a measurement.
{"formula": "NaVSi2O6", "space_group": "C2/c", "property": "relaxed structure and ground state", "method": {"name": "AM05", "program": "VASP 6.6.1", "in_general": "The crystal is relaxed with density functional theory in VASP, a plane-wave PAW code, using AM05, a GGA functional, with spin. DFT starts from a learned potential's guess (PET-MAD or PET-OMat) where that lies near the starting structure, and from the starting structure too where the guess goes far. A few collinear magnetic orders are tried wherever a moment survives, and the relaxation keeps the starting symmetry unless such an order lowers it. All this is at 0 K, for perfectly ordered crystals, without zero-point energy, spin–orbit coupling, a Hubbard U or long-range dispersion forces. VASP gives the energies, forces and stresses, and our own optimiser moves the atoms and the cell, with the stress corrected for the finite cutoff.", "caveats": ["The ground state's runs didn't search the filling of the open d or f shell, so a state of lower energy, perhaps with a gap, may have been missed."]}, "caution": "Some of these results are doubtful; see the notes after them.", "values": {"volume_Å3_per_atom": 10.75, "density_g_per_cm3": 3.49, "band_gap_eV": 0.0, "magnetic_order": "ferromagnetic", "net_spin_moment_μB_per_formula_unit": 2.0, "largest_atomic_spin_moment_μB": 1.47}, "structure": {"cell": {"a": 9.75, "b": 8.751, "c": 5.274, "beta": 107.15}, "sites": [["Na", "4e", 0, 0.1989, 0.25], ["V", "4e", 0, 0.5904, 0.25], ["Si", "8f", 0.2082, 0.0927, 0.768], ["O", "8f", 0.1157, 0.4185, 0.1387], ["O", "8f", 0.1382, 0.2595, 0.6991], ["O", "8f", 0.1475, 0.0084, 0.9922]], "relaxed_in": "AM05", "starting_structure": "a measured one from the Crystallography Open Database", "before_relaxation": {"space_group": "C2/c", "cell": {"a": 9.634, "b": 8.741, "c": 5.296, "beta": 106.9}, "sites": [["Na", "4e", 0, 0.1986, 0.25], ["V", "4e", 0, 0.5949, 0.25], ["Si", "8f", 0.2082, 0.0906, 0.7608], ["O", "8f", 0.1153, 0.4205, 0.144], ["O", "8f", 0.139, 0.2569, 0.6946], ["O", "8f", 0.1476, 0.0092, 0.9868]]}}, "measured": ["Measured at 296 K: a = 9.634 Å, b = 8.741 Å, c = 5.296 Å and β = 106.90° (Ohashi et al., Acta Crystallographica C, 1994; COD 2010143). The relaxed volume is 0.8% larger. In the measured cell, the relaxed fractional coordinates put every atom within 0.05 Å of its measured place."], "notes_on_the_results": {"notes": ["Relaxed NaVSi₂O₆: space group C2/c, 20 atoms in the primitive cell, 10.75 Å³ per atom, 3.49 g/cm³", "Neighbours: Na has 8 O (6 at 2.39 to 2.43 and 2 at 2.80 Å). V has 6 O (2 at 1.96, 2 at 2.03 and 2 at 2.07 Å) [VO₆ octahedron, angles 83 to 96°]. Si has 4 O (1 at 1.61, 2 at 1.64 and 1 at 1.66 Å) [SiO₄ tetrahedron, angles 106 to 117°]. O1 has 1 Si at 1.64 Å, 2 V at 2.03 and 2.07 Å and 1 Na at 2.39 Å. O2 has 1 Si at 1.61 Å, 1 V at 1.96 Å (Si–O–V 147°) and 1 Na at 2.41 Å. O3 has 2 Si at 1.64 and 1.66 Å (139° apart) and 2 Na at 2.43 and 2.80 Å. The shortest Na–Si distance is 3.03 Å, V–V 3.08 Å, Si–Si 3.10 Å, V–Si 3.21 Å and Na–V 3.22 Å.", "Elemental O couldn't be calculated in AM05, so there is no formation energy.", "Magnetism: undecided, since the lowest states are too close to rank with confidence. One has opposed spins and no net moment, and the results here are for another, which is ferromagnetic, with a net moment of 2.00 μB per formula unit (μ₀M = 0.217 T). The moments within atomic spheres, whose radii are about 0.4 of each atom's shortest bond and so grow with it, are V 1.47 μB.", "This is the lowest state found from 12 collinear starts. On the structure relaxed from parallel spins, rougher runs with fewer k-points give the states these energies in meV per V, by the share of V–V pairs that are opposed: parallel, 0; none at 3.08 Å and half at 5.56 Å, +5.7; none at 3.08 Å and all at 5.56 Å, +8.9; 1/4 at 3.08 Å and 1/4 at 5.56 Å, +22; all at 3.08 Å and none at 5.56 Å, +87. With the full k-points, and relaxed only where that promised a gain, the best other state of short period lies 4.9 meV per V higher. An order that turns over less often, as with two layers up and two down, or unevenly, as with one spin in four, lies closer to parallel spins, at +4.3 meV per V with the full k-points, but isn't counted as the best other state. The list leaves out further states, from +32 up.", "Band gap (AM05): none, so it is a metal. The density of states at the Fermi level, averaged over about 0.1 eV, is 0.51 per eV per atom. Its spin polarisation is 100%, in favour of the majority spin. It is a half-metal: the minority spin has a gap of 4.14 eV, with the Fermi level 3.00 eV above the gap's lower edge."]}, "run_times": {"this_calculation": ["VASP, AM05 single point, 23 runs: from 38 s (20 atoms, 60 k-points, light settings) to 2.6 h (80 atoms, 64 k-points, spin-polarised) on 32 vCPUs, summing to 6.3 h.", "The learned potential PET-OMat, finite-difference Hessian to precondition DFT's relaxation, 4 runs: from 13 s (20 atoms) to 28 s (80 atoms) on 4 vCPUs, summing to 72 s.", "VASP, AM05 relaxation, 4 runs (spin-polarised): from 12 min (20 atoms, 96 k-points, 5 steps) to 4.5 h (80 atoms, 24 k-points, 7 steps) on 32 vCPUs, summing to 6.3 h.", "VASP, AM05 single point with band energies (20 atoms, 256 k-points, bands at 203 k-points, spin-polarised): 12 min on 32 vCPUs (AMD EPYC).", "Together these used 408 vCPU-hours."]}}